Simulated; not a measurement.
{"formula": "Ra4YMn3O12", "space_group": "R-3m", "property": "Bader charges", "method": {"name": "r²SCAN+U (U = 1.7 eV on Mn), with Bader's analysis of the density", "program": "our DFT code", "known_error": "In our tests on over 100 crystals, our DFT code's and VASP's mean charges of an element differed by 0.01 e in the median, and by about 0.3 e at most, in perchlorates, where our DFT code's match a calculation with all the electrons."}, "notes": ["Sites are numbered by element in the order of the structure's list, and are given only where an element's atoms differ by 0.05 e or more.", "A Bader charge is not an oxidation state: in a salt it's usually smaller, and in an alloy it also counts how the atoms share the space.", "Our own script averages the atoms' charges, and gives any maximum of the density on a bond between two like atoms of a non-metal or metalloid to those atoms.", "Electrons between the atoms, as in an electride, count as an atom's unless the density has a maximum there.", "The values leave out spin–orbit coupling.", "The remaining notes are on the crystal's structure and ground state.", "Nearly all the compounds of Ra from which the hull is built are copies of like elements' compounds, so a missing competing phase is likelier than usual.", "r²SCAN+U can choose the wrong magnetic order, or give one to a crystal that really has none."], "caution": "The crystal's structure or ground state is in some doubt; see the notes after the results.", "structure": {"cell": {"a": 5.904, "c": 28.729}, "sites": [["Ra", "6c", 0, 0, 0.1301], ["Ra", "6c", 0, 0, 0.2848], ["Y", "3a", 0, 0, 0], ["Mn", "3b", 0, 0, 0.5], ["Mn", "6c", 0, 0, 0.4109], ["O", "18h", 0.1425, 0.8575, 0.4579], ["O", "18h", 0.1543, 0.8457, 0.6223]], "relaxed_in": "r²SCAN+U (U = 1.7 eV on Mn)", "starting_structure": "a guess, made by putting other elements into another crystal's structure, with its cell estimated from like compounds, by learned potentials and a fit to DFT's volumes"}, "values": {"mean_charges_e": {"Ra": 1.65, "Y": 2.2, "Mn": 1.97, "O": -1.23}, "charges_of_unlike_sites_e": {"O1": -1.19, "O2": -1.26}, "mean_basin_volumes_Å3": {"Ra": 25.2, "Y": 11.8, "Mn": 6.6, "O": 13.0}}, "ground_state": {"method": "r²SCAN+U", "program": "our DFT code", "energy_above_hull_meV_per_atom": 5, "magnetic_order": "ferromagnetic"}, "notes_on_the_results": {"notes": ["The remaining notes are on the crystal's structure and ground state.", "The ground state's Fermi level lies about 0.2 eV below a gap of about 2.6 eV, with 1 hole between them for every 20 atoms. A functional without exact exchange, or a high symmetry, can spread out a carrier that the real crystal traps.", "The crystal comes out as a metal with its U, which suits insulators: a U favours moments, and an order of charges or orbitals that would open a gap can be missed."]}, "run_times": {"this_property": ["Our DFT code, r²SCAN+U single point with Bader charges (20 atoms, 392 k-points, spin-polarised): 54 s on 16 vCPUs (Intel Xeon)."]}}